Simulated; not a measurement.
{"formula": "C8H14Cl2Cu2N4S2", "space_group": "P2_1/c", "property": "point defect", "of": {"defect": "C vacancy", "site_is_one_of": [["C", "4e", 0.2059, 0.506, 0.3394], ["C", "4e", 0.2402, 0.5774, 0.2413], ["C", "4e", 0.3569, 0.5863, 0.899], ["C", "4e", 0.4851, 0.6055, 0.057]]}, "method": {"name": "r²SCAN+rVV10 supercell at one k-point, searched from several starting structures in PBEsol, corrected for its size, and set against HSE06's band edges", "program": "VASP 6.6.1, with our DFT code for the band edges and the permittivity, and pydefect 0.10.1 for the correction"}, "notes": ["Charges from +2 to −2 were calculated, in a supercell of 128 atoms whose images lie 11.1 Å apart. There, at one mean-value k-point, away from Γ, VASP relaxed 17 defect structures with PBEsol, and then, with r²SCAN+rVV10, the best at each charge that the defect held. A relaxation stops, often at its first step in the second functional, once it is predicted to gain under 4 meV more in the first or 8 meV in the second, and that gain is counted. One that runs out of steps may have up to 50 meV left. The size correction (after Kumagai and Oba) uses a static permittivity of 4.0 to 5.3 by axis. Of the four sites that C has, only three were calculated.", "Only the nearest neighbours are listed, so longer bonds may be left out.", "The remaining notes are on the crystal's structure and ground state.", "r²SCAN binds monovalent Cu in halides too weakly against divalent Cu and the metal, by 0.3 to 0.5 eV for each Cu atom in our tests against measurement. So it makes the real CuCl, CuBr and CuI unstable, and halides with less Cu too stable.", "r²SCAN+rVV10 puts Cu's and Ag's filled d levels too high, so such a compound's gap is typically 0.6 to 1.1 eV too narrow, and can close."], "caution": "Some of these results are doubtful; see the notes after them.", "values": {"stable_charges": null, "transition_levels": null, "formation_energy_with_fermi_level_at_valence_band_top_eV": null, "formation_energy_with_fermi_level_in_mid_gap_eV": null}, "structure": {"cell": {"a": 7.798, "b": 10.694, "c": 11.12, "beta": 129.25}, "sites": [["Cu", "4e", 0.1748, 0.0508, 0.1132], ["C", "4e", 0.2059, 0.506, 0.3394], ["C", "4e", 0.2402, 0.5774, 0.2413], ["C", "4e", 0.3569, 0.5863, 0.899], ["C", "4e", 0.4851, 0.6055, 0.057], ["N", "4e", 0.1844, 0.1156, 0.822], ["N", "4e", 0.3692, 0.0196, 0.3398], ["H", "4e", 0.0934, 0.634, 0.1566], ["H", "4e", 0.1761, 0.1688, 0.8947], ["H", "4e", 0.197, 0.1588, 0.7456], ["H", "4e", 0.2694, 0.5142, 0.1789], ["H", "4e", 0.2429, 0.6576, 0.818], ["H", "4e", 0.3813, 0.6407, 0.3128], ["H", "4e", 0.4722, 0.6914, 0.1025], ["S", "4e", 0.1914, 0.5846, 0.4666], ["Cl", "4e", 0.251, 0.24, 0.5947]], "relaxed_in": "r²SCAN+rVV10", "starting_structure": "a measured one from the Crystallography Open Database"}, "ground_state": {"method": "r²SCAN+rVV10", "program": "our DFT code", "energy_above_hull_meV_per_atom": 187, "magnetic_order": "none"}, "notes_on_the_results": {"notes": ["The band edges are HSE06's, by our DFT code, 2.6 eV apart. Aligned by the mean electrostatic potential, HSE06's valence-band top lies 0.68 eV below r²SCAN+rVV10's, and its conduction-band bottom 0.37 eV above r²SCAN+rVV10's, whose gap is 1.54 eV with the supercell's settings. Unless it is said below, a deep level stays put while those edges move, so its depth changes by that edge's shift.", "The defect's levels aren't settled, since at a charge of +2, +1 and −1 a run didn't finish or didn't settle.", "The study goes on without counting those runs of the defect, so none of the numbers below is settled. That leaves no calculated state at a charge of +1 and −1, though one there may be stable. It may lie far lower, so any formation energy below may be far too high, and any charge beyond those that were calculated is a guess. The states that are counted give no level in the gap.", "At a charge of 0, one H atom nearby moves 1.3 Å, into the empty site, and then has 1 C at 1.09 Å, while 2 other H atoms move 1.2 to 1.3 Å, and 4 atoms have between them formed 1 H–H bond of 0.75 Å and 1 C–H bond of 1.09 Å.", "Formation energy, not settled: 0.93 eV with the Fermi level in mid-gap (0.93 eV at the valence-band top and 0.93 eV at the conduction-band bottom), with a chemical potential, counted from the element at 0 K, of 0.00 eV for C, in equilibrium with elemental C, solid NH₃ from the Materials Project, solid CuS from our own calculations, solid Cu₃S₂ (structure by analogy) and solid (NH₄)₂S from OQMD. By these energies the crystal can't form from Cl₂, H₂ and N₂ at 1000 K and 1 bar (−1.20 eV for Cl, −0.71 eV for H and −1.03 eV for N), so, of the growths that its competing phases allow, the one that needs the least of those gases is taken, whether or not it is the best. These energies put the crystal 187 meV per atom above its competing phases of other formulas, so it is taken as level with them, which narrows the chemical potentials' range or fixes them.", "At a charge of +2, +1 and −1 at least one starting structure didn't settle, or rearranged the whole cell, and is left out. It didn't settle on every site, so a lower one may have been missed."], "on_the_method": {"known_error": "This sort of defect wasn't checked systematically, but donors' levels deeper than 0.1 eV were 0.4 eV from measured ones on average, and anion vacancies' 0.6 eV; formation energies were 0.5 eV off for Schottky and Frenkel pairs, nearly all in halides, and a like calculation of neutral oxygen vacancies was 0.8 eV off."}}, "run_times": {"this_property": ["Our DFT code, r²SCAN single point, 2 runs (64 atoms): 10 s (16 k-points) and 16 s (60 k-points) on 16 vCPUs (AMD EPYC).", "Our DFT code, r²SCAN single point with band energies, 4 runs (64 atoms): from 13 s (36 k-points, bands at 4 k-points) to 29 s (16 k-points, bands at 64 k-points) on 16 vCPUs, summing to 87 s.", "Our DFT code, HSE06 single point with band energies (64 atoms, 16 k-points, bands at 4 k-points): 3.2 min on 32 vCPUs (AMD EPYC).", "Our DFT code, r²SCAN DFPT Γ-point phonons, permittivity and Born charges with their ground state (64 atoms, 24 k-points, further k-points of its own for the field's response): 3.6 min on 16 vCPUs (AMD EPYC).", "pydefect, finite-size charge corrections, 10 runs: 2 to 3 s each on 4 vCPUs, summing to 22 s.", "Its runs, timed or not, include those on the perfect crystal, and any on an element, but not those behind its hull of competing phases."]}}